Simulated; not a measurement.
{"formula": "Pb4Zr2Sb2O13", "space_group": "Imm2", "property": "effective masses", "method": {"name": "r²SCAN without spin–orbit coupling or phonons, as the bare bands' conductivity masses, averaged over each edge's carriers at 300 K", "program": "The DFT code and BoltzTraP2 26.3.1", "known_error": "In our tests against HSE06 with spin–orbit coupling, r²SCAN's mean masses were 8% off for the electrons of 12 semiconductors and 13% off for the holes of nine, which were mostly too light."}, "notes": ["A carrier's mass is the harmonic mean over directions.", "The distance to the next band is the least at one k-point, among the states within 0.1 eV of the edge.", "Spin–orbit coupling on its heavy atoms can change the masses markedly.", "Coordinates of k are in the reciprocal axes of the conventional cell.", "The remaining notes are on the crystal's structure and ground state.", "The gap in r²SCAN is typically 20 to 30% too narrow, by our tests.", "With spin–orbit coupling a gap in r²SCAN is usually too narrow, so it needn't be nearer the real one than the gap without."], "structure": {"cell": {"a": 7.544, "b": 7.581, "c": 10.687}, "sites": [["Pb", "4c", 0.2455, 0, 0], ["Pb", "4d", 0, 0.251, 0.2531], ["Zr", "4d", 0, 0.2518, 0.7529], ["Sb", "4c", 0.2505, 0, 0.5027], ["O", "2a", 0, 0, 0.1316], ["O", "2a", 0, 0, 0.4367], ["O", "2a", 0, 0, 0.8392], ["O", "2b", 0, 0.5, 0.0667], ["O", "2b", 0, 0.5, 0.6777], ["O", "8e", 0.2028, 0.313, 0.8792], ["O", "8e", 0.2053, 0.1885, 0.6265]], "relaxed_in": "r²SCAN", "starting_structure": "a calculated one from the Materials Project"}, "values": {"electron_mass_mₑ": 0.38, "electron_masses_by_direction_mₑ": {"along b": 0.34, "along c": 0.39, "along a": 0.43}, "electron_density_of_states_mass_mₑ": 0.37, "effective_density_of_conduction_states_at_300_K_per_cm3": 5.8e+18, "conduction_bottom_at": "Γ", "distance_to_the_next_conduction_band_eV": 1.66, "hole_mass_mₑ": 1.5, "hole_masses_by_direction_mₑ": {"along c": 1.1, "along a": 1.6, "along b": 1.8}, "hole_density_of_states_mass_mₑ": 1.5, "effective_density_of_valence_states_at_300_K_per_cm3": 4.8e+19, "valence_top_at": "zone-boundary point k = (0, 0, 1)", "distance_to_the_next_valence_band_eV": 0.05}, "ground_state": {"method": "r²SCAN", "program": "dft", "energy_above_hull_meV_per_atom": 0, "magnetic_order": "none"}, "run_times": {"this_property": ["r²SCAN single point with band energies, 6 runs (21 atoms, 3×3×3 k-mesh): from 11 s (bands at 38 k-points) to 91 s (bands at 320 k-points) on 16 vCPUs (Intel Xeon), summing to 4.7 min.", "BoltzTraP2, band interpolation and Boltzmann transport (21 atoms, 5 bands, 531 irreducible k-points): 14 s on 4 vCPUs (Intel Xeon).", "Together these used 77 vCPU-minutes."]}}